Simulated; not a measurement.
{"formula": "La4MgAl2", "space_group": "R-3m", "property": "optical response and colour of a metal", "method": {"name": "r²SCAN", "program": "dft", "known_error": "In our tests on 21 metals, its reflectance near 633 nm missed the measured one by 4 percentage points in the median, but by 19 to 28 in copper, TiN and AuAl₂, and in an earlier test by 38 in VN."}, "notes": ["The spectrum is that of independent particles, without local fields or spin–orbit coupling. The free electrons' damping isn't calculated, but taken as 0.1 eV. The transitions between bands are smeared by 0.1 eV, and their lifetimes, which would smooth peaks and dips, are left out.", "A reflectance is a flat surface's at normal incidence, and the colour is that of its mirror reflection in daylight. They and ε are means over polarisations. The film is free-standing and has that mean ε, and the sunlight is AM1.5G. The sphere is far smaller than the wavelength, and a value for a range is a mean over photon energy. The dip is the lowest clear local minimum from 390 to 750 nm, and its place is only rough.", "r²SCAN misplaces the f levels of La, so the transitions from or to them are unreliable.", "The lowest plasmon is taken as the first energy at which ε₁ rises through zero with an ε₂ under 2, or under 5 if that zero is sharp. The strongest peak of energy loss can lie far higher. Over 8 eV ε₁ often grazes zero, so the plasmon can be many eV wide, and another zero could have counted. Its energy hasn't been tested against measurement."], "values": {"unscreened_plasma_energy_of_free_electrons_eV": 2.64, "least_unscreened_plasma_energy_over_polarisations_eV": 2.52, "polarisation_of_plasmon_and_onset": "none, as they are those of the mean ε", "lowest_plasmon_eV": 11.38, "interband_onset_eV": null, "reflectance_percent": {"450 nm": 60, "550 nm": 56, "633 nm": 54, "650 nm": 54}, "permittivity_at_633_nm": {"ε1": -0.52, "ε2": 20}, "dip_in_reflectance": {"wavelength_nm": 630, "reflectance_percent": 54}, "interband_ε2": {"0.5 eV": 46, "0.75 eV": 43, "1 eV": 33, "1.25 eV": 28, "1.5 eV": 30, "2 eV": 20, "3 eV": 12, "5 eV": 4.2}, "plasmonic_quality_−ε1/ε2_at_633_nm": 0.03, "colour_CIELAB": {"L*": 79, "a*": 1, "b*": -4, "C*": 4}, "sunlight_absorbed_by_an_opaque_piece_percent": 41, "daylight_through_a_10_nm_film_percent": 22, "width_of_hyperbolic_range_eV": 0.0, "absorption_of_a_small_sphere_in_water_um2_per_um3": {"400 to 700 nm": 15, "700 to 1350 nm": 5.0}, "mean_interband_ε2_from_800_to_2500_nm": 36}, "structure": {"cell": {"a": 5.379, "c": 25.98}, "sites": [["La", "6c", 0, 0, 0.1332], ["La", "6c", 0, 0, 0.3853], ["Mg", "3a", 0, 0, 0], ["Al", "6c", 0, 0, 0.257]], "relaxed_in": "r²SCAN", "starting_structure": "a calculated one from the Alexandria database"}, "ground_state": {"method": "r²SCAN", "program": "dft", "energy_above_hull_meV_per_atom": 72, "magnetic_order": "none"}, "notes_on_the_results": {"notes": ["The free electrons' plasma energy is 2.64 eV (2.7 across c and 2.5 along c). The mean ε₁ first rises through zero at 0.42 eV, but with an ε₂ of 54 that is too damped to count as a plasmon. The lowest zero that is sharp, or has little loss, is the plasmon at 11.38 eV.", "The mean ε₂ of the transitions between bands is already over 1 at 0.3 eV, the lowest energy that is looked at, so no onset is given. A clear window, in which it stays under 1 just above the plasmon, is looked for only where the plasmon lies under 5 eV.", "The absorption of a small sphere of it in water has no strong, clear peak between 0.5 and 5 eV, but rises to 107 μm² per μm³ by 5 eV. The sphere's plasmon needs ε₁ near −3.5 and a small ε₂.", "From 0.64 eV to 0.87 eV, ε₁ is negative for one polarisation and positive for another. But to count as hyperbolic it has to be larger in size than ε₂ in both, and no such range is 0.05 eV wide. Within that stretch it comes nearest at 0.72 eV, where ε is 6.8 + 48i across c and −5.5 + 44i along c."]}, "run_times": {"this_property": ["r²SCAN single point with independent-particle optics (7 atoms, 256 k-points, 139 bands, k·p interpolation between the k-points): 34 s on 4 vCPUs (AMD EPYC)."]}}